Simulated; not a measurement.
{"formula": "NiPt2Zn3", "space_group": "P4/mmm", "property": "electric field gradients and quadrupole couplings", "method": {"name": "r²SCAN", "program": "our DFT code", "known_error": "These runs use's own PAW data, which differ from the ground state's."}, "notes": ["The gradients are for atoms at rest. Vzz is the tensor's principal value of largest size. A coupling is the size of eQVzz/h, for the isotope's tabulated quadrupole moment Q (Stone, IAEA, INDC(NDS)-0833, 2021). A site's number counts its element's sites in the structure's order.", "Spin–orbit coupling is left out, which can move the gradients at and beside Pt. In our tests it moved some heavy elements' by next to nothing, and Bi's in Bi₂Se₃ by over half.", "We haven't compared a gradient at Pt with measurement, so the known error doesn't cover it."], "caution": "Some of these results are doubtful; see the notes after them.", "values": {"sites": {"Ni": {"Vzz_1e21_V_per_m2": 0.03}, "Pt": {"Vzz_1e21_V_per_m2": 16.4, "asymmetry": 0.0, "Vzz_axis": "along c"}, "Zn1": {"Vzz_1e21_V_per_m2": -2.24, "asymmetry": 0.0, "isotope": "67Zn", "quadrupole_coupling_size_MHz": 6.62, "highest_NQR_line_MHz": 1.99}, "Zn2": {"Vzz_1e21_V_per_m2": -1.7, "asymmetry": 0.0, "isotope": "67Zn", "quadrupole_coupling_size_MHz": 5.01, "highest_NQR_line_MHz": 1.5}}}, "structure": {"cell": {"a": 2.838, "c": 9.913}, "sites": [["Ni", "1a", 0, 0, 0], ["Pt", "2g", 0, 0, 0.3229], ["Zn", "1d", 0.5, 0.5, 0.5], ["Zn", "2h", 0.5, 0.5, 0.1488]], "relaxed_in": "r²SCAN", "starting_structure": "a calculated one from the Alexandria database"}, "ground_state": {"method": "r²SCAN", "program": "our DFT code", "energy_above_hull_meV_per_atom": 22, "magnetic_order": "none"}, "notes_on_the_results": {"notes": ["By Löwdin's projections in our DFT code, Pt's d orbitals hold 9.30 electrons, and dxy + dx²−y² − (dxz + dyz)/2 − dz² is −0.06, with z along the axis of Vzz. These counts move charge from anions to cations, so they compare only between sites with like neighbours, and to about 0.03 electron. A positive imbalance makes Vzz more positive, but uneven p orbitals, which aren't counted, often outweigh it.", "The gradient at Pt is what is left of large parts that cancel.", "The gradient at Ni is less sure than the known error says. In our repeats of gradients over 0.3 × 10²¹ V/m² that passed our other checks, our DFT code's and VASP's sizes differed by over a quarter at 17 of 48 sites of Ni, against 4% of the sites of most other elements.", "At Ni, Zn1 and Zn2, a coarser mesh of k-points may change the gradient by up to a quarter, or by 0.04 × 10²¹ V/m² where it is small.", "At Ni the asymmetry comes out as 0.00, and 61Ni's coupling and highest NQR line as 0.11 and 0.055 MHz. Only Vzz is given as a value, and it shows only that the gradient is near zero, since in a metal so small a one may be mostly the k-mesh's noise."]}, "run_times": {"this_property": ["Our DFT code, r²SCAN single point with electric field gradients (6 atoms, 4,800 k-points): 91 s on 4 vCPUs (Intel Xeon).", "Our DFT code, r²SCAN single point with electric field gradients on a coarser k-mesh as a check (6 atoms, 2,312 k-points): 54 s on 4 vCPUs (Intel Xeon).", "Our DFT code, r²SCAN single point (6 atoms, 1,152 k-points): 26 s on 4 vCPUs (AMD EPYC).", "Together these used 11 vCPU-minutes."]}}